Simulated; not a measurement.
{"formula": "Ca3ZnAl4", "space_group": "Pmmn", "property": "Bader charges", "method": {"name": "r²SCAN, with Bader's analysis of the density", "program": "our DFT code", "known_error": "In our tests on over 100 crystals, our DFT code's and VASP's mean charges of an element differed by 0.01 e in the median, and by about 0.3 e at most, in perchlorates, where our DFT code's match a calculation with all the electrons."}, "notes": ["Sites are numbered by element in the order of the structure's list, and are given only where an element's atoms differ by 0.05 e or more.", "A Bader charge is not an oxidation state: in a salt it's usually smaller, and in an alloy it also counts how the atoms share the space.", "Our own script averages the atoms' charges, and gives any maximum of the density on a bond between two like atoms of a non-metal or metalloid to those atoms.", "Electrons between the atoms, as in an electride, count as an atom's unless the density has a maximum there."], "structure": {"origin_choice": 2, "cell": {"a": 5.707, "b": 11.486, "c": 6.017}, "sites": [["Ca", "2a", 0.25, 0.25, 0.0388], ["Ca", "4e", 0.25, 0.5066, 0.6844], ["Zn", "2b", 0.25, 0.75, 0.8212], ["Al", "4e", 0.25, 0.6272, 0.1806], ["Al", "4f", 0.009, 0.25, 0.5314]], "relaxed_in": "r²SCAN", "starting_structure": "a calculated one from the Alexandria database"}, "values": {"mean_charges_e": {"Ca": 1.34, "Zn": -1.7, "Al": -0.58}, "charges_of_unlike_sites_e": {"Al1": -0.71, "Al2": -0.45}, "mean_basin_volumes_Å3": {"Ca": 16.3, "Zn": 28.9, "Al": 29.9}}, "ground_state": {"method": "r²SCAN", "program": "our DFT code", "energy_above_hull_meV_per_atom": 49, "magnetic_order": "none"}, "run_times": {"this_property": ["Our DFT code, r²SCAN single point with Bader charges (16 atoms, 216 k-points): 15 s on 16 vCPUs (AMD EPYC)."]}}